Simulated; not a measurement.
{"formula": "Tl3Ni2CoF9", "space_group": "P-3m1", "property": "magnetic ordering temperature, exchange couplings and magnons", "method": {"name": "r²SCAN+U (U = 2.4 eV on Ni and 2.3 eV on Co) fit to collinear orders' energies, with a classical Monte Carlo", "program": "The DFT code and UppASD 6.0.2", "known_error": "On oxides and fluorides with a U it was mostly too low, and came within a quarter of the measured ordering temperature for 7 of 9 in our first test but only 1 of 11 in a second, where it gave 0.1 to 2 times the measured one, and it was far too high for a ferromagnetic iodide."}, "notes": ["The couplings are from the energies of collinear orders, with the relaxed crystal held. 14 runs were made, in cells of up to 30 atoms. The k-meshes have 24 to 64 points.", "The magnons are from linear spin-wave theory without anisotropy.", "The Curie–Weiss temperature is much rougher than an ordering temperature, and can have the wrong sign where couplings compete.", "A coupling's neighbours are the number of such pairs that an atom of its first site has, on average.", "With a U the couplings and magnons may still be too strong. Classical spins order too low, which can hide that in the temperature.", "The values leave out spin–orbit coupling.", "The remaining notes are on the crystal's structure and ground state.", "In our tests on five chlorides and bromides, the gap in r²SCAN with a U was up to 1.5 eV too narrow. We have tested no fluoride, whose gap may be several eV too narrow.", "r²SCAN+U can choose the wrong magnetic order, or give one to a crystal that really has none."], "structure": {"cell": {"a": 5.805, "c": 7.102}, "sites": [["Tl", "1a", 0, 0, 0], ["Tl", "2d", "1/3", "2/3", 0.3325], ["Ni", "2d", "1/3", "2/3", 0.8344], ["Co", "1b", 0, 0, 0.5], ["F", "3e", 0.5, 0, 0], ["F", "6i", 0.1684, 0.8316, 0.6678]], "relaxed_in": "r²SCAN+U (U = 2.4 eV on Ni and 2.3 eV on Co)", "starting_structure": "a calculated one from the Alexandria database"}, "values": {"neel_temperature_K": 140, "mean_field_temperature_K": 198, "curie_weiss_temperature_K": -197, "model_keeps_the_order": true, "magnon_bandwidth_meV": 52, "fastest_magnon_speed_km_per_s": 14, "mean_spins_with_what_they_induce_μB": {"Ni": 2.0, "Co": 3.0}, "chief_couplings": [{"pair": "Ni–Ni", "distance_Å": 4.09, "neighbours": 3, "spins": "opposed", "J_meV": -9.8}, {"pair": "Ni–Ni", "distance_Å": 5.81, "neighbours": 3, "spins": "parallel", "J_meV": -0.23}, {"pair": "Ni–Ni", "distance_Å": 5.81, "neighbours": 6, "spins": "parallel", "J_meV": -0.18}, {"pair": "Ni–Co", "distance_Å": 4.11, "neighbours": 3, "spins": "opposed", "J_meV": -8.4}, {"pair": "Ni–Co", "distance_Å": 5.79, "neighbours": 3, "spins": "parallel", "J_meV": -0.18}]}, "ground_state": {"method": "r²SCAN+U", "program": "dft", "energy_above_hull_meV_per_atom": 0, "magnetic_order": "antiferromagnetic"}, "notes_on_the_results": {"notes": ["They are fitted to E = −Σ J e·e over pairs of unit vectors, so a positive J favours parallel spins. There are 7 couplings, out to 7.1 Å, which take in those of longer bonds. Of the couplings, 2 are too small to tell from none, and taken as none. The fit has no separate term for 3 bonds within that reach, the shortest at 7.10 Å, so their couplings are either missing or taken in by others. The fit misses the energies by 0.10 meV per spin, where those energies span 53 meV per spin.", "All of one atom's couplings add up to: Ni +52.2, Co +49.0 meV. In such a sum each counts as positive where it favours this order. In the model, parallel spins lie 53 meV per spin above this order, with the structure held.", "In the model this order is stable against every small turn, so no spiral, canting or other order lies lower.", "With the same couplings, quantum spins that all had one S would have mean-field and Curie–Weiss temperatures (S + 1)/S times as large as these classical ones. But the model's moments differ in size, and if the real spins do too, no such factor holds."]}, "run_times": {"this_property": ["r²SCAN+U single point, 7 runs (spin-polarised): from 11 s (15 atoms, 4×4×4 k-mesh) to 30 s (30 atoms, 36 k-points) on 4 vCPUs (Intel Xeon), summing to 2.4 min.", "r²SCAN+U single point, 7 runs (30 atoms, 24 k-points, spin-polarised): 11 to 22 s each on 16 vCPUs (Intel Xeon), summing to 1.7 min.", "UppASD, classical Heisenberg Monte Carlo temperature scan with the model's ground state and spin waves (6 spins and 48 couplings per cell, supercells of some thousands of spins): 18 s on 16 vCPUs (Intel Xeon).", "Together these used 42 vCPU-minutes."]}}